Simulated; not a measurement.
{"formula": "Ag3Sn2Si3P6", "space_group": "I-43m", "property": "Seebeck coefficient against doping and temperature", "of": {"carriers": "electrons"}, "method": {"name": "Boltzmann equation at a constant relaxation time, on HSE06's bands with spin–orbit coupling, as our own script fitted them to its levels and r²SCAN's", "program": "The DFT code and BoltzTraP2 26.3.1", "known_error": "In our tests on 16 doped crystals with gaps under 1 eV in r²SCAN, it missed 66 measured coefficients by 20 μV/K in the median, and nine in ten by under 70."}, "notes": ["BoltzTraP2 interpolated the bands from 168 k-points that symmetry leaves distinct, and misses further points near the edges by about 2 meV.", "The undoped values hang on the gap, and the coefficient above all on the assumption that electrons and holes have the same relaxation time. At 300 K they hold only for a perfect crystal, since a real one's defects can outnumber so few carriers. At 300 K the coefficient can be tens of μV/K off, since the sums count no state over 18 kT from the Fermi level.", "Each mass is that of one parabolic band with as many electrons and the same conductivity or Seebeck coefficient. Those are of the electrons alone, and count the undoped crystal's own among them.", "While one sign of carrier conducts, the coefficient depends on how the relaxation time changes with energy, and not on its length. The second set of values has scattering in proportion to the density of states, which in doped crystals missed measurements by more, nearly always falling short, and sometimes had the wrong sign.", "The highest power factor is sought among the dopings of 10¹⁷ to 10²¹ per cm³ that give the coefficient the carriers' own sign, and leave the Fermi level within 0.5 eV of the gap.", "Doping only moves the Fermi level in the static crystal's bands, which is crude at 10²¹ per cm³. Phonon drag and polarons are left out, and whether the crystal can be so doped or so heated isn't calculated."], "caution": "Some of these results are doubtful; see the notes after them.", "structure": {"cell": {"a": 10.407}, "sites": [["Ag", "12e", 0.1966, 0, 0], ["Sn", "8c", 0.2053, 0.2053, 0.2053], ["Si", "12d", 0.25, 0.5, 0], ["P", "24g", 0.1257, 0.1257, 0.6266]], "relaxed_in": "r²SCAN", "starting_structure": "a measured one from the Crystallography Open Database"}, "values": {"net_doping_per_cm3": [1e+18, 1e+19, 1e+20, 1e+21], "seebeck_coefficient_microvolt_per_K": {"300 K": [-480, -286, -119, -43], "600 K": [-175, -369, -212, -85], "900 K": [-19, -111, -255, -118]}, "seebeck_coefficient_with_scattering_by_density_of_states_microvolt_per_K": {"300 K": [-410, -217, -52, -11], "600 K": [-310, -304, -130, -19], "900 K": [-84, -145, -176, -39]}, "conductivity_over_relaxation_time_1e18_per_ohm_m_s": {"300 K": [0.088, 0.86, 7.0, 38], "600 K": [0.2, 0.63, 5.4, 35], "900 K": [1.3, 1.4, 4.4, 30]}, "undoped_seebeck_coefficient_microvolt_per_K": {"300 K": -237, "600 K": -56, "900 K": -8}, "undoped_seebeck_coefficient_with_scattering_by_density_of_states_microvolt_per_K": {"300 K": -716, "600 K": -262, "900 K": -76}, "undoped_conductivity_over_relaxation_time_1e18_per_ohm_m_s": {"300 K": 0.0008, "600 K": 0.19, "900 K": 1.3}, "undoped_carriers_of_each_sign_per_cm3": {"300 K": 5900000000000000.0, "600 K": 1.8e+18, "900 K": 1.6e+19}, "fermi_level_above_the_conduction_band_bottom_eV": {"300 K": [-0.08, -0.02, 0.06, 0.24], "600 K": [-0.19, -0.11, 0.02, 0.22], "900 K": [-0.2, -0.17, -0.05, 0.19]}, "conductivity_mass_in_electron_masses": {"300 K": [0.32, 0.33, 0.4, 0.74], "600 K": [0.47, 0.47, 0.52, 0.81], "900 K": [0.63, 0.63, 0.67, 0.93]}, "seebeck_mass_in_electron_masses": {"300 K": [0.9, 0.91, 0.96, 1.4], "600 K": [1.1, 1.1, 1.2, 1.5], "900 K": [1.3, 1.3, 1.3, 1.5]}, "highest_power_factor_over_relaxation_time_1e10_W_per_m_K2_s": {"300 K": 10, "600 K": 28, "900 K": 45}, "doping_at_that_power_factor_per_cm3": {"300 K": 6e+19, "600 K": 4e+20, "900 K": 6e+20}, "seebeck_coefficient_at_that_power_factor_microvolt_per_K": {"300 K": -150, "600 K": -126, "900 K": -152}, "gap_of_these_bands_eV": 0.49}, "ground_state": {"method": "r²SCAN", "program": "dft", "energy_above_hull_meV_per_atom": 0, "magnetic_order": "none"}, "notes_on_the_results": {"notes": ["The bands are r²SCAN's, corrected by a fit to HSE06's own levels at 33 k-points. Near the edges the fit misses a point that is left out of it by about 3 meV, on average.", "The bands have a gap of 0.49 eV, against a gap of 0.35 eV in r²SCAN with spin–orbit coupling.", "Within 0.3 eV of their bottom, the conduction bands have minima at a point near k = (0.71, 0, 0) (6 valleys) and at a point near k = (0.83, 0.17, 0.17) (8 valleys, in one spin–orbit branch, 0.17 eV higher). Here k is in the reciprocal axes of the conventional cell. Valleys with a barrier of under 15 meV between them count as one. Where the coupling parts the spins, a valley that is named for a point may lie beside it.", "The undoped crystal's own electrons and holes change the coefficient by 10 μV/K or more up to 10¹⁹ per cm³ at 600 K and up to 10²⁰ at 900 K, and the second set's often at heavier doping and lower temperature too. Those values hang on the gap, and on giving electrons and holes the same relaxation time.", "The remaining notes are on the crystal's structure and ground state.", "In r²SCAN, a gap as narrow as this crystal's is often half the real one, or less."]}, "run_times": {"this_property": ["r²SCAN+SOC single point with band energies, 8 runs (28 atoms, 32 k-points): from 26 s (bands at 4 k-points) to 2.0 min (bands at 49 k-points) on 16 vCPUs (AMD EPYC), summing to 9.1 min.", "Gaussian-process model of a hybrid's correction to the bands, 3 runs: 1 to 2 s each on 4 vCPUs (AMD EPYC), summing to 5 s.", "HSE06+SOC single point with band energies, 5 runs (28 atoms, 2×2×2 k-mesh, bands at 6 k-points, light settings): 2.8 to 3.3 min each on 32 vCPUs (AMD EPYC), summing to 15 min.", "BoltzTraP2, band interpolation and Boltzmann transport (28 atoms, 18 bands, 168 irreducible k-points): 5 s on 4 vCPUs (AMD EPYC).", "BoltzTraP2, band interpolation and search for valleys (28 atoms, 18 bands, 168 irreducible k-points): 3 s on 4 vCPUs (AMD EPYC).", "Together these used 11 vCPU-hours."]}}